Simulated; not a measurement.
{"formula": "Cr3SeBr7", "space_group": "P3m1", "property": "Bader charges", "method": {"name": "r²SCAN+U+rVV10 (U = 1 eV on Cr), with Bader's analysis of the density", "program": "our DFT code", "known_error": "In our tests on over 100 crystals, our DFT code's and VASP's mean charges of an element differed by 0.01 e in the median, and by about 0.3 e at most, in perchlorates, where our DFT code's match a calculation with all the electrons."}, "notes": ["A Bader charge is not an oxidation state: in a salt it's usually smaller, and in an alloy it also counts how the atoms share the space.", "Our own script averages the atoms' charges, and gives any maximum of the density on a bond between two like atoms of a non-metal or metalloid to those atoms.", "The remaining notes are on the crystal's structure and ground state.", "In our tests on five chlorides and bromides, the gap in r²SCAN with a U was up to 1.5 eV too narrow.", "r²SCAN+U+rVV10 can choose the wrong magnetic order, or give one to a crystal that really has none."], "structure": {"cell": {"a": 7.299, "c": 6.068}, "sites": [["Cr", "3d", 0.1636, 0.8364, 0], ["Se", "1a", 0, 0, 0.2269], ["Br", "1b", "1/3", "2/3", 0.7516], ["Br", "3d", 0.4959, 0.5041, 0.2305], ["Br", "3d", 0.8378, 0.1622, 0.7618]], "relaxed_in": "r²SCAN+U+rVV10 (U = 1 eV on Cr)", "starting_structure": "a calculated one, made by putting other elements into a structure from the Materials Project or the Crystallography Open Database and relaxing it with the learned potential PET-OMat"}, "values": {"mean_charges_e": {"Cr": 1.42, "Se": -0.63, "Br": -0.52}, "mean_basin_volumes_Å3": {"Cr": 10.3, "Se": 29.4, "Br": 31.3}}, "ground_state": {"method": "r²SCAN+U+rVV10", "program": "our DFT code", "energy_above_hull_meV_per_atom": 12, "magnetic_order": "ferromagnetic"}, "run_times": {"this_property": ["Our DFT code, r²SCAN+U+rVV10 single point with Bader charges (11 atoms, 150 k-points, spin-polarised): 26 s on 16 vCPUs (Intel Xeon)."]}}